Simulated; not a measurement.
{"material": "amorphous In₃₈Zn₃₅Ga₂₇ oxide", "family": "amorphous oxide semiconductors", "design": {"base": "Zn", "second": "In", "second_percent": 38, "third": "Ga", "third_percent": 27, "fourth": null, "fourth_percent": 0}, "nominal_atomic_percent": {"Ga": 11.61, "In": 16.34, "O": 56.99, "Zn": 15.05}, "method": "The learned potential PET-MAD-S 1.6 cooled 6 melts of about 100 atoms (starting temperature 3200 to 3600 K) at 70 to 79 K/ps, with its pressure corrected to DFT's, to 45% of their starting temperature, and then to 300 K in a few ps. r²SCAN+rVV10 then relaxed each glass's atoms and volume at 0 K. Springs kept the hot anions from pairing. So fast a quench leaves more disorder than a real glass has, and the composition may really crystallise or unmix. VASP then calculated the cells in r²SCAN+rVV10 at one k-point, without spin. A cell counts as relaxed if no force is over 0.15 eV/Å. A learned potential proposes how the ions follow a strain or a field, and directions in which it slides are pinned. That can leave one cell's modulus a fifth too high. The moduli are Voigt's averages, an upper bound. Neighbours are counted within 1.32 times the cation's usual distance to its three nearest anions, and their means are over the cations. The mean bond length averages each kind of bond's median. The formation energy is from the elements' crystals and molecules, whose runs had their own cutoff and k-meshes, with no correction. The electrons' responses are plain r²SCAN's. ε∞ is from our DFT code, by perturbation theory on a 3×3×3 mesh, with the cells as VASP had relaxed them. The ions' part of κ is VASP's, with Born charges from a finite field at one k-point. The spectrum is VASP's, of independent electrons on a 3×3×3 mesh, with the empty bands raised by HSE06's shift. Tauc's line is fitted where α is 30,000 to 200,000 per cm, and no gap is given where it ends well below the cells' lowest transitions. The index is at 633 nm, from our DFT code's ε∞, with that spectrum's dispersion.", "check_against_measurements": {"summary": "Against measurements on dense films and bulk glasses of oxides and oxynitrides, this method's mean error, and its root-mean-square error in a change, were: density 1% low and 5% (45 cases); Young's modulus 18% low and 21% (29 cases); index 1% high and 3% (34 cases); dielectric constant κ 3% low and 37% (76 cases); Tauc gap 13% low and 23% (31 cases, and 1 with no value). Over amorphous materials of all sorts, they were 1% high and 2% for 50 bond lengths, and 1% high and 13% for 53 coordination numbers. No formation energy or thermal conductivity was compared. Those cases had ε∞ from VASP's finite field at one k-point, so the index and κ with our DFT code's ε∞ haven't been compared with measurements.", "properties": {"density": {"bar": "met", "least_change_taken_as_resolved": "12%"}, "Young's modulus": {"bar": "missed, with an error in a change of 21% (23% among films), against a bar of 11% and 64% for predicting no change", "least_change_taken_as_resolved": "26%"}, "refractive index": {"bar": "missed, with an error in a change of 4.1% among films, against a bar of 3.5% and 19% for predicting no change", "least_change_taken_as_resolved": "7%"}, "dielectric constant κ": {"bar": "missed, with an error in a change of 37% (45% among films), against a bar of 15% and 90% for predicting no change", "least_change_taken_as_resolved": "57%"}, "mean bond length": {"bar": "missed, with an error in a change of 2.7% among films, against a bar of 2% and 22% for predicting no change", "least_change_taken_as_resolved": "4%"}, "mean coordination number": {"bar": "missed, with an error in a change of 13% (15% among films), against a bar of 10% and 69% for predicting no change", "least_change_taken_as_resolved": "17%"}}}, "density_g_per_cm3": {"mean": 6.043, "standard_error": 0.05, "cells": 6}, "youngs_modulus_gpa": {"mean": 99.148, "standard_error": 2.42, "cells": 5}, "refractive_index": {"mean": 2.102, "standard_error": 0.005, "cells": 4}, "static_dielectric_constant": {"mean": 14.681, "standard_error": 0.461, "cells": 4}, "mean_coordination": {"mean": 4.795, "standard_error": 0.03, "cells": 6}, "mean_bond_length_angstrom": {"mean": 2.034, "standard_error": 0.003, "cells": 6}, "formation_energy_ev_per_atom": {"mean": -1.77, "standard_error": 0.009, "cells": 6}, "reuss_lower_bound_on_youngs_modulus_gpa": 86.505, "neighbours": {"Ga": {"O": {"number": 4.414, "median_distance_angstrom": 1.878}}, "In": {"O": {"number": 5.531, "median_distance_angstrom": 2.151}}, "O": {"Ga": {"number": 0.904, "median_distance_angstrom": 1.878}, "In": {"number": 1.585, "median_distance_angstrom": 2.151}, "Zn": {"number": 1.129, "median_distance_angstrom": 1.994}}, "Zn": {"O": {"number": 4.289, "median_distance_angstrom": 1.994}}}, "notes_on_the_results": {"remarks": ["Cell 1 gave no elastic constants. They came out unstable, which this method's noise can cause.", "HSE06's highest filled and lowest empty levels at Γ, which may be a defect's, lie 2.34, 2.46, 2.58, 2.59 eV apart in the cells. It puts the six levels on each side of the gap 1.20 eV further apart, on average, than r²SCAN does.", "No Tauc gap is given, since the fitted line ends below the cells' lowest transitions.", "The cells' own indices are 2.098, 2.108, 2.088, 2.111, and those cells' mean density is 6.104 g/cm³."]}, "run_times": ["r²SCAN response to a field in our DFT code, 4 runs (100 atoms): 27 to 43 s each on one H100."]}